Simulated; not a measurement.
{"formula": "Zr5InSb3", "space_group": "P6_3/mcm", "property": "Mössbauer parameters", "of": {"nucleus": "121Sb"}, "method": {"name": "r²SCAN", "program": "dft", "known_error": "In our tests its isomer shifts missed 16 measured ones by 0.5 mm/s on average, and its quadrupole couplings missed 83 measured ones of various elements, three of them Sb's, by 10% in the median."}, "notes": ["The parameters are for atoms at rest. Velocities are for the γ ray of 37.13 keV. The coupling is eQVzz, for the ground level's tabulated quadrupole moment Q of −543 mb (Stone, IAEA, INDC(NDS)-0833, 2021).", "The isomer shift is against InSb, from the density at the nucleus by a straight line that is fitted to the measured shifts of 16 sites. In our tests that line put InSb itself at +0.47 mm/s, and not at zero. How well it ranks similar crystals hasn't been tested.", "Spin–orbit coupling is left out, which can move the gradients at and beside In and Sb. In our tests it moved some heavy elements' by next to nothing, and Bi's in Bi₂Se₃ by over half.", "Where the asymmetry is near 1, the signs and Vzz's axis say little."], "values": {"sites": {"Sb": {"isomer_shift_mm_per_s": 1.88, "quadrupole_coupling_mm_per_s": -0.86, "Vzz_1e21_V_per_m2": 1.95, "asymmetry": 0.89, "Vzz_axis": "along c"}}}, "structure": {"cell": {"a": 8.791, "c": 5.906}, "sites": [["Zr", "4d", "1/3", "2/3", 0], ["Zr", "6g", 0.2822, 0, 0.25], ["In", "2b", 0, 0, 0], ["Sb", "6g", 0.6156, 0, 0.25]], "relaxed_in": "r²SCAN", "starting_structure": "a guess, made by putting other elements into another crystal's structure, and relaxing or resizing it with learned potentials"}, "ground_state": {"method": "r²SCAN", "program": "dft", "energy_above_hull_meV_per_atom": 6, "magnetic_order": "none"}, "notes_on_the_results": {"notes": ["By Löwdin's projections, Sb's valence shell holds 1.48 s and 3.63 p electrons, of which the p orbital along the axis of Vzz holds 1.21 electrons, and the two across it 1.21 each on average. These counts move charge from anions to cations, so they compare only between sites with like neighbours, and to about 0.03 electron. In our tests an imbalance of under 0.2 electron followed the gradient poorly. In a few test crystals an s electron was worth about −19 mm/s of shift, and a p electron +1."]}, "run_times": {"this_property": ["r²SCAN single point with electric field gradients, 2 runs (18 atoms): 9 s (324 k-points) and 17 s (704 k-points) on 16 vCPUs (AMD EPYC).", "r²SCAN single point (18 atoms, 324 k-points): 18 s on 16 vCPUs (AMD EPYC).", "Together these used 12 vCPU-minutes."]}}